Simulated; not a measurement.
{"formula": "Bi2FeTiO6", "space_group": "P1", "property": "piezoelectric response", "method": {"name": "r²SCAN+U (U = 2.5 eV on Fe and 1.4 eV on Ti), from the Berry phases and stresses of strained cells, the Born charges and the vibrations at Γ, at 0 K, with those charges from Berry phases, and with the electronic permittivity in HSE06, in its magnetic order", "program": "dft", "known_error": "In our tests of r²SCAN on three crystals like wurtzite, d₃₃ was 2 to 20% from the measured one, and a soft crystal's coefficients, or those whose electrons' and atoms' parts largely cancel, can be much further off; none of those tests was on a magnet."}, "notes": ["Perturbation theory here doesn't take r²SCAN with spin, so the electronic permittivity, on which k² and g rest in part, is HSE06's. In our tests HSE06's electronic permittivity was 5% below the measured one in MnO, and 7 to 25% below PBEsol+U's in four oxides.", "The coefficients are the independent ones of one domain, in Voigt's notation, with x along a and y in the plane of a and b. e is for a held strain, and d for a free crystal. Both change sign in the inverted crystal.", "The values leave out spin–orbit coupling.", "The remaining notes are on the crystal's structure and ground state.", "In our tests on oxides, the gap in r²SCAN with a U missed measured ones by 0.5 eV on average, and was about as often too wide as too narrow.", "With spin–orbit coupling a gap in r²SCAN+U is usually too narrow, so it needn't be nearer the real one than the gap without.", "r²SCAN+U can choose the wrong magnetic order, or give one to a crystal that really has none.", "With a U, an order of the d orbitals can distort a crystal far more than it really does."], "caution": "The crystal's structure or ground state is in some doubt; see the notes after the results.", "values": {"largest_longitudinal_e_C_per_m2": 4.51, "largest_longitudinal_d_pC_per_N": 98.7, "largest_shear_d_pC_per_N": 180, "size_of_hydrostatic_d_pC_per_N": 46.8, "largest_longitudinal_g_mV_m_per_N": 137, "largest_thickness_coupling_k2_percent": 40.4, "largest_shear_thickness_coupling_k2_percent": 52.0, "largest_clamped_film_e31f_C_per_m2": 5.66, "largest_harvesting_figure_GPa": 52.3, "e_C_per_m2": {"e11": 0.71, "e12": 1.07, "e13": -0.22, "e14": 0.66, "e15": 2.6, "e16": 1.88, "e21": 1.29, "e22": -2.86, "e23": -0.13, "e24": 1.61, "e25": -0.78, "e26": -0.07, "e31": 2.99, "e32": 2.34, "e33": 2.81, "e34": -0.17, "e35": -0.12, "e36": -0.12}, "d_pC_per_N": {"d11": 0.7, "d12": 17.2, "d13": 1.8, "d14": 54.7, "d15": 127, "d16": 126, "d21": 55.5, "d22": -71.9, "d23": -10.3, "d24": 107, "d25": -28.9, "d26": -15.6, "d31": 4.7, "d32": 7.4, "d33": 20.9, "d34": -14.4, "d35": 5.1, "d36": -1.7}}, "structure": {"cell": {"a": 5.575, "b": 5.648, "c": 5.658, "alpha": 92.71, "beta": 118.37, "gamma": 118.22}, "sites": [["Bi", "1a", 0, 0, 0], ["Bi", "1a", 0.0176, 0.5134, 0.508], ["Fe", "1a", 0.4565, 0.2314, 0.674], ["Ti", "1a", 0.4457, 0.7281, 0.164], ["O", "1a", 0.3072, 0.3964, 0.8501], ["O", "1a", 0.3477, 0.4745, 0.3561], ["O", "1a", 0.47, 0.0343, 0.3543], ["O", "1a", 0.4699, 0.9193, 0.8536], ["O", "1a", 0.901, 0.8903, 0.3372], ["O", "1a", 0.9512, 0.5729, 0.8694]], "relaxed_in": "r²SCAN+U (U = 2.5 eV on Fe and 1.4 eV on Ti)", "starting_structure": "a calculated one from the Materials Project"}, "ground_state": {"method": "r²SCAN+U", "program": "dft", "energy_above_hull_meV_per_atom": 39, "magnetic_order": "antiferromagnetic"}, "notes_on_the_results": {"notes": ["Elastic constants, with the atoms free and no field: C₁₁ = 197, C₁₂ = 118, C₁₃ = 53.5, C₂₂ = 167, C₂₃ = 45.4, C₃₃ = 116, C₄₄ = 33.5, C₅₅ = 41.5 and C₆₆ = 35.6 GPa, among others.", "The longitudinal e is largest in size along (x, y, z) = (0.78, 0.31, 0.54), at +4.51 C/m². Of that, −0.19 comes from the electrons with the atoms held, and +4.70 from the atoms' shifts.", "A plate's most nearly longitudinal thickness vibration has a coupling k² of up to 40.4%, with the plate's normal along (x, y, z) = (0.05, −0.69, 0.73). Along it, the static permittivity with the cell held is 31.3, and the stiffness against stretching is 93 GPa. A shear thickness vibration's k² is up to 52.0%, with the normal along (x, y, z) = (0.58, 0.80, −0.16). Its motion is along (x, y, z) = (0.57, −0.33, 0.75), with an e of 2.63 C/m² in size and a stiffness at zero field of 17.1 GPa. The static permittivity along that normal is 42.2.", "In a film that its substrate holds in the plane, the transverse coefficient e₃₁,f, which is the charge on its faces for a stretch in the plane, is up to 5.66 C/m² in size, with the film's normal along (x, y, z) = (0.90, −0.44, 0.06). With that normal, e₃₁,f is +5.66 C/m² for a stretch along (x, y, z) = (0.41, 0.88, 0.24), against +0.46 for one across that. Of the +5.66, 0.00 comes from the electrons with the atoms held, and +5.66 from the atoms' shifts. The harvesting figure e₃₁,f²/ε is up to 52.3 GPa, with the normal along (x, y, z) = (0.87, −0.48, 0.10), where e₃₁,f is 5.65 C/m² in size and the film's relative permittivity is 68.9.", "In size, the largest longitudinal d is 98.7 pC/N, along (x, y, z) = (0.00, −0.91, 0.42). The largest voltage coefficient g of a plate with electrodes on its faces, which is d over the free crystal's permittivity, both along its normal, is 137 mV m/N, along (x, y, z) = (−0.05, −0.77, 0.64). The largest shear coefficient of any cut is 180 pC/N in size, with the field along (x, y, z) = (1.00, 0.00, 0.07), and the shear in a plane that contains the field. The hydrostatic coefficient, which is the polarisation that an equal pressure on all sides gives, is 46.8 pC/N in size.", "For comparison, the crystal was relaxed again and calculated wholly in PBEsol, with a U of 3.5 eV on Fe. Its volume there is 2.3% smaller. Its gap on the k-mesh is then 1.80 eV. That gives a largest longitudinal e of 3.78 C/m² and d of 54.6 pC/N. That relaxation, and any run in PBEsol with phonons or Berry phases, count in this record's times, but not in its values.", "The remaining notes are on the crystal's structure and ground state.", "The crystal's relaxation began in space group R3 with 10 atoms in the primitive cell, and didn't keep that symmetry."]}, "run_times": {"this_property": ["r²SCAN+U finite-difference Γ-point phonons with their ground state (20 atoms, 60 k-points, spin-polarised): 68 min on 16 vCPUs (Intel Xeon).", "r²SCAN+U single point with Berry-phase polarisation, 74 runs (20 atoms, spin-polarised): from 29 s to 2.6 min (both of those: 100 k-points) on 16 vCPUs, summing to 89 min.", "HSE06 single point (20 atoms, 3×3×3 k-mesh, spin-polarised): 11 min on 16 vCPUs (Intel Xeon).", "HSE06 DFPT permittivity and Born charges with their ground state (20 atoms, 3×3×3 k-mesh, further k-points of its own for the field's response, spin-polarised): 8.6 min on 32 vCPUs (Intel Xeon).", "PBEsol+U single point, 4 runs (20 atoms, spin-polarised): from 11 s (24 k-points, light settings) to 31 s (36 k-points) on 4 vCPUs, summing to 78 s.", "PBEsol+U single point (20 atoms, 150 k-points, spin-polarised): 32 s on 16 vCPUs (AMD EPYC).", "PBEsol+U search for the lowest filling of the orbitals, 2 runs (20 atoms, 12 k-points, spin-polarised, light settings): 13 to 40 s each on 4 vCPUs.", "PBEsol+U relaxation (20 atoms, 36 k-points, spin-polarised, 7 steps): 20 s on 16 vCPUs (AMD EPYC).", "PBEsol+U single point with band energies, 2 runs (20 atoms, 150 k-points, spin-polarised): 42 s (bands at 74 k-points) and 51 s (bands at 146 k-points) on 16 vCPUs (AMD EPYC).", "PBEsol+U DFPT Γ-point phonons, permittivity and Born charges with their ground state (20 atoms, 64 k-points, 672-point k-mesh for the field's response in a reduced basis, spin-polarised): 79 min on 32 vCPUs (Intel Xeon).", "PBEsol+U single point with Berry-phase polarisation, 13 runs (20 atoms, 180 k-points, spin-polarised): 47 to 76 s each on 16 vCPUs (Intel Xeon), summing to 13 min.", "Together these used 96 vCPU-hours."]}}